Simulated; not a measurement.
{"formula": "CaLa2Cr2Ti2O12", "space_group": "C2", "property": "refractive index and optical absorption", "method": {"name": "r²SCAN+U by independent particles, moved to HSE06's gap, without excitons, local fields, phonons or spin–orbit coupling", "program": "dft", "known_error": "We have no test on magnets, and in our tests on 54 other crystals with direct gaps over 1.2 eV, it missed the refractive index measured below the gap by 3% on average."}, "notes": ["HSE06 can hold up moments and open a false gap in a compound that is really a metal, as many with one d electron or a mixed valence are.", "The onsets share the error of HSE06's gap. In our tests on 44 magnetic insulators of 3d metals, HSE06 missed the measured gap, mostly an edge of absorption, by 0.7 eV on average, and was usually too wide.", "The remaining notes are on the crystal's structure and ground state.", "r²SCAN+U can choose the wrong magnetic order, or give one to a crystal that really has none."], "caution": "Some of these results are doubtful; see the notes after them.", "structure": {"cell": {"a": 7.53, "b": 7.794, "c": 7.57, "beta": 90.04}, "sites": [["Ca", "2a", 0, 0, 0], ["La", "2a", 0, 0.5025, 0], ["La", "2b", 0, 0.9914, 0.5], ["Cr", "4c", 0.2481, 0.7469, 0.7468], ["Ti", "4c", 0.2479, 0.2474, 0.7432], ["O", "4c", 0.0036, 0.7347, 0.7155], ["O", "4c", 0.0049, 0.2585, 0.2032], ["O", "4c", 0.2079, 0.7483, 0.9959], ["O", "4c", 0.2117, 0.2474, 0.4945], ["O", "4c", 0.2236, 0.9987, 0.7602], ["O", "4c", 0.2262, 0.9969, 0.2389]], "relaxed_in": "r²SCAN+U (U = 1 eV on Cr and 1.4 eV on Ti)", "starting_structure": "a calculated one from the Alexandria database"}, "values": {"refractive_index_at_long_wavelengths": 2.4, "electronic_permittivity": 5.75, "refractive_index_at_589_nm": 2.61, "refractive_index_at_589_nm_by_polarisation": {"along b": 2.33, "at 16° from a": 2.72, "at 16° from c": 2.76}, "birefringence_at_long_wavelengths": 0.228, "birefringence_at_589_nm": 0.424, "abbe_number": null, "onset_of_direct_absorption_at_1_per_μm_eV": 1.86, "onset_above_band_gap_eV": 0.1, "onset_of_direct_absorption_at_10_per_μm_eV": 2.82, "direct_absorption_at_589_nm_per_μm": 2.9, "efficiency_of_an_ideal_solar_cell_0.5_μm_thick_by_direct_absorption_percent": 24.1}, "ground_state": {"method": "r²SCAN+U", "program": "dft", "energy_above_hull_meV_per_atom": 97, "magnetic_order": "antiferromagnetic"}, "notes_on_the_results": {"notes": ["Every transition is moved up by 1.42 eV, which makes the least direct gap 1.76 eV, as in HSE06. That is also its band gap, to within 0.02 eV. The calculated cell, of 38 atoms, is nearly 4 copies of a smaller one, whose bands it folds together, so the least direct gap here may be an indirect gap of that smaller cell.", "The transition across r²SCAN+U's least direct gap is weak: its Kane energy 2|p|²/m is 0.01 eV, as a mean over polarisations. The first transition at that point whose mean Kane energy is 1 eV or more lies 2.60 eV higher.", "Some polarisation reaches 1 per μm at 1.78 eV, and at 3.19 eV all of them do, a spread of 1.40 eV. The first polarisation lies along a and the last along b, 90° apart.", "Up to 9 eV, the mean ε₂, smoothed by 0.1 eV, has peaks of 2.1 at 3.4 eV, 4.3 at 4.7 eV and 8.0 at 6.1 eV.", "Light of 589 nm lies above the direct gap, so the index there is the real part of a complex one, which we haven't tested and which can change fast with the wavelength. The mean index rises by 0.0774 from 656 to 486 nm, for an Abbe number of 20.8, which doesn't count, since the crystal absorbs at or near those wavelengths.", "Sunlight (AM1.5G) offers 20.9 mA/cm² above the band gap of 1.75 eV, of which a film 500 nm thick on a mirror, with no reflection at its front, absorbs 18.0. With only the radiative loss of a perfect absorber with that gap, a film's efficiency would be 24.1%. That is as uncertain as the absorption near the edge.", "The shift exceeds the gap that it corrects, so the strength of the absorption near the edge is uncertain. Where that absorption is strong, the index is uncertain too, even at long wavelengths. In a magnet one shift for all transitions is crude, and those within an ion's own shell, which colour many such crystals, are missing. r²SCAN+U misplaces the f levels of La, so the transitions from or to them are unreliable.", "The remaining notes are on the crystal's structure and ground state.", "The crystal's relaxation began in space group P1 with 19 atoms in the primitive cell, and ended within 0.03 Å of the higher symmetry of space group C2.", "In our tests on oxides of tetravalent or pentavalent Cr, so narrow a gap in r²SCAN with a U was typically a quarter of HSE06's. So it may be several times too narrow, though the only one that we could set against measurement was too wide."]}, "run_times": {"this_property": ["HSE06 single point with band energies (38 atoms, 16 k-points, bands at 2 k-points, spin-polarised): 4.1 min on 16 vCPUs (AMD EPYC).", "r²SCAN+U single point with independent-particle optics (38 atoms, 96 k-points, 48-point k-mesh for the optics, 356 bands, k·p interpolation between the k-points, spin-polarised): 6.8 min on 16 vCPUs (AMD EPYC).", "r²SCAN+U single point with independent-particle optics (38 atoms, 96 k-points, 1 k-point for the optics, 141 empty bands, spin-polarised): 8.6 min on 16 vCPUs (AMD EPYC).", "Together these used 5.2 vCPU-hours."]}}